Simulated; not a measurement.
{"series": "Core levels of the products of the adsorption of OHx on aminated monoclinic HfO₂(001), with 3.8 bridging NH₂ and 3.8 bridging OH per nm²", "what_changes": "the number of H", "about": "These values are gathered from the members' own records, and the series may have further members that aren't given here. A pair of members is compared in the methods that have both. The methods disagree on it if two put it in opposite orders, each by more than any stated margin, and it's otherwise too close to tell if one is within that margin. Signs are counted likewise. A percentage is null where the mean size is within the margin. Agreement between methods doesn't show that they're right.", "quantities": [{"quantity": "O 1s binding energy from the clean face's vacuum level, in eV", "methods_and_checks": ["Plane-wave PAW DFT in VASP 6.6.1, as the difference of total energies with and without a core hole, corrected on a surface for the hole's periodic images. Each functional takes the same structure, which r²SCAN+rVV10 in our DFT code relaxed, mostly from a learned potential's proposal. Each element's binding energies are tied to one measured line, so the functionals' agreement on their size shows little, and it's their changes between members that test them. The runs have a frozen core, and on our test molecules r²SCAN's 2p shifts of Al, Si, P and S were on average 6 to 7% larger than all-electron PySCF's, by up to 0.6 eV, and some metals' were off by as large a share or more. A small shift whose initial- and final-state parts nearly cancel can be off by a larger one. A member with unlike atoms of an element gives the sort that its note names. Unless the quantity names an element, that atom can be of another element from one member to the next, as the one that binds comes first. Outside metals each face has its own zero, its vacuum level, so a change of binding energy between faces includes that of their potentials, and spectra wouldn't show it as it stands. Members can differ in their site and coverage, and their own records have the known errors."], "members": [{"member": "O", "note": "1s of O, bonded to N and 2 Hf of the surface; its sort is unchecked against measurements", "r²SCAN": 536.31, "HSE06": 536.31, "PBEsol": 536.45}, {"member": "H2O", "note": "1s of O in OH, bonded to H, and to 2 Hf of the surface; its sort is unchecked against measurements", "r²SCAN": 535.9, "HSE06": 535.88, "PBEsol": 535.91}], "agreement": {"margin": 0.1, "all methods": {"on_each_member's_sign": {"agree": 2, "disagree": 0}, "on_each_pair's_order": {"agree": 1, "disagree": 0}}, "HSE06 against r²SCAN": {"on_each_member's_sign": {"agree": 2, "disagree": 0}, "on_each_pair's_order": {"agree": 1, "disagree": 0}, "mean_difference": -0.01, "mean_absolute_difference_as_percent_of_the_mean_size": 0.0, "mean_absolute_difference_in_changes_between_members_as_percent_of_their_mean_size": 4.9}, "PBEsol against r²SCAN": {"on_each_member's_sign": {"agree": 2, "disagree": 0}, "on_each_pair's_order": {"agree": 1, "disagree": 0}, "mean_difference": 0.075, "mean_absolute_difference_as_percent_of_the_mean_size": 0.0, "mean_absolute_difference_in_changes_between_members_as_percent_of_their_mean_size": 31.7}}}, {"quantity": "shift from the substrate's own line, of a surface atom that the species has changed, in eV", "methods_and_checks": ["Plane-wave PAW DFT in VASP 6.6.1, as the difference of total energies with and without a core hole, corrected on a surface for the hole's periodic images. Each functional takes the same structure, which r²SCAN+rVV10 in our DFT code relaxed, mostly from a learned potential's proposal. Each element's binding energies are tied to one measured line, so the functionals' agreement on their size shows little, and it's their changes between members that test them. The runs have a frozen core, and on our test molecules r²SCAN's 2p shifts of Al, Si, P and S were on average 6 to 7% larger than all-electron PySCF's, by up to 0.6 eV, and some metals' were off by as large a share or more. A small shift whose initial- and final-state parts nearly cancel can be off by a larger one. A member with unlike atoms of an element gives the sort that its note names. Unless the quantity names an element, that atom can be of another element from one member to the next, as the one that binds comes first. Outside metals each face has its own zero, its vacuum level, so a change of binding energy between faces includes that of their potentials, and spectra wouldn't show it as it stands. Members can differ in their site and coverage, and their own records have the known errors."], "members": [{"member": "O", "note": "4f7/2 of surface Hf bonded to 5 O, and to O of the species; its sort is unchecked against measurements", "r²SCAN": -0.15, "HSE06": -0.12, "PBEsol": -0.12}, {"member": "H2O", "note": "4f7/2 of surface Hf bonded to 5 O and N, and to O of the species; its sort is unchecked against measurements", "r²SCAN": -0.03, "HSE06": -0.03, "PBEsol": -0.03}], "agreement": {"margin": 0.1, "all methods": {"on_each_member's_sign": {"agree": 1, "disagree": 0, "too_close_to_tell": 1}, "on_each_pair's_order": {"agree": 0, "disagree": 0, "too_close_to_tell": 1}}, "HSE06 against r²SCAN": {"on_each_member's_sign": {"agree": 1, "disagree": 0, "too_close_to_tell": 1}, "on_each_pair's_order": {"agree": 0, "disagree": 0, "too_close_to_tell": 1}, "mean_difference": 0.015, "mean_absolute_difference_as_percent_of_the_mean_size": null, "mean_absolute_difference_in_changes_between_members_as_percent_of_their_mean_size": 25.0}, "PBEsol against r²SCAN": {"on_each_member's_sign": {"agree": 1, "disagree": 0, "too_close_to_tell": 1}, "on_each_pair's_order": {"agree": 0, "disagree": 0, "too_close_to_tell": 1}, "mean_difference": 0.015, "mean_absolute_difference_as_percent_of_the_mean_size": null, "mean_absolute_difference_in_changes_between_members_as_percent_of_their_mean_size": 25.0}}}]}